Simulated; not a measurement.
{"formula": "Nb2PdSe4S2", "space_group": "C2/m", "property": "band gap", "method": {"name": "HSE06, without phonons or spin–orbit coupling", "program": "dft", "known_error": "In our tests HSE06 closed several narrow gaps, of up to 0.3 eV, and an optical one of 0.75 eV. A zero can also be false where the real crystal has a lower symmetry."}, "notes": ["The calculation keeps the crystal's symmetry, so it could miss a gap that needs orbitals or charges to order, or atoms to pair."], "structure": {"cell": {"a": 12.508, "b": 3.358, "c": 10.316, "beta": 116.9}, "sites": [["Pd", "2a", 0, 0, 0], ["Nb", "4i", 0.3153, 0, 0.7023], ["Se", "4i", 0.0079, 0, 0.2423], ["Se", "4i", 0.2194, 0, 0.1271], ["S", "4i", 0.3325, 0, 0.4598]], "relaxed_in": "r²SCAN+rVV10", "starting_structure": "a calculated one from the Open Quantum Materials Database"}, "values": {"band_gap_eV": 0.0}, "ground_state": {"method": "r²SCAN+rVV10", "program": "dft", "energy_above_hull_meV_per_atom": 7, "band_gap_eV": 0.0, "magnetic_order": "none"}, "notes_on_the_results": {"notes": ["The valence and conduction bands overlap, by at least 0.36 eV."]}, "run_times": {"this_property": ["HSE06 single point with band energies (9 atoms, 108 k-points, bands at 11 k-points): 29 s on 16 vCPUs (AMD EPYC).", "HSE06 single point (9 atoms, 108 k-points): 22 s on 16 vCPUs (AMD EPYC).", "Together these used 14 vCPU-minutes."]}}